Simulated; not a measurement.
{"formula": "Ca2Mg2GeSi", "space_group": "P4mm", "property": "point defect", "of": {"defect": "N on Si's site"}, "method": {"name": "HSE06 supercell at one k-point, with the atoms held where r²SCAN left them after a search in PBEsol, and corrected for its size", "program": "VASP 6.6.1, with our DFT code for the band gap and the permittivities, and pydefect 0.10.1 for the correction"}, "notes": ["Only the nearest neighbours are listed, so longer bonds may be left out."], "caution": "Some of these results are doubtful; see the notes after them.", "values": {"host_band_gap_eV": 0.5, "stable_charges": [1, 0], "transition_levels": [{"charges": "+1/0", "above_valence_band_eV": null, "below_conduction_band_eV": null}]}, "structure": {"cell": {"a": 4.391, "c": 7.295}, "sites": [["Ca", "1a", 0, 0, 0], ["Ca", "1b", 0.5, 0.5, 0.3086], ["Mg", "2c", 0.5, 0, 0.6554], ["Ge", "1a", 0, 0, 0.4214], ["Si", "1b", 0.5, 0.5, 0.8853]], "relaxed_in": "r²SCAN", "starting_structure": "a calculated one from the Open Quantum Materials Database"}, "ground_state": {"method": "r²SCAN", "program": "our DFT code", "energy_above_hull_meV_per_atom": 24, "magnetic_order": "none"}, "notes_on_the_results": {"notes": ["Charges from +1 to −1 were calculated, in a supercell of 48 atoms whose images lie 11.4 Å apart. There, at one mean-value k-point, away from Γ, VASP relaxed ten defect structures with PBEsol, and then, with r²SCAN, the best at each charge that the defect held. A relaxation stops, often at its first step in the second functional, once it is predicted to gain under 4 meV more in the first or 8 meV in the second, and that gain is counted. One that runs out of steps may have up to 50 meV left. The size correction (after Kumagai and Oba) uses a static permittivity of 23 to 27 by axis, from our DFT code's perturbation theory with r²SCAN. That functional gives this crystal a direct gap of only 0.32 eV, so the permittivity is a rough one, from a coarse k-mesh that avoids the points of high symmetry.", "VASP then ran HSE06 on two of the defect's structures and on the perfect cell, with the atoms held. Those are the states that were stable in r²SCAN or might become so, and the hybrid hasn't tested any other charge. The valence-band top is the perfect cell's highest level, moved by r²SCAN's step from its k-point to the true top, and the gap of 0.5 eV is HSE06's by our DFT code.", "A carrier is widely spread in the hybrid. In so small a cell its exchange with itself and the size correction then make its level too deep, so that isn't settled.", "As the Fermi level rises through the gap, the defect's charge goes from +1 to 0. (+1/0) isn't settled, and came out 0.33 eV above the valence-band top and 0.16 eV below the conduction-band bottom. No negative state was found to be stable in the gap.", "Counting from the valence-band top, the study from r²SCAN's energies, in the same gap, has (+1/0) at 0.36 eV.", "At a charge of +1, it has 4 Mg at 2.08 Å and 1 Ca at 2.63 Å, where Si had 4 Mg at 2.76 Å and 5 Ca at 3.09 to 3.22 Å (of which 5 Ca are now 4.04 to 4.70 Å away), and lies 1.5 Å off the site. At a charge of 0, with one unpaired electron and 67% of the atoms' spin on five Ca and one N, it has 4 Mg at 2.07 Å and 1 Ca at 2.53 Å, where Si had 4 Mg at 2.76 Å and 5 Ca at 3.09 to 3.22 Å (of which 5 Ca are now 4.04 to 4.75 Å away), and lies 1.6 Å off the site.", "At a charge of 0 a carrier has a wide orbital, which in so small a cell gains up to 0.12 eV too much by exchange with itself, so it may be bound that much less.", "At a charge of −1 the extra electrons spread widely from each of the search's usual starting structures that settled in PBEsol, whose conduction band lies too low. So four distorted starting structures were relaxed again at a k-point where that band lies 0.40 eV higher. None gave a settled structure with those electrons localised in the gap. A DX centre isn't ruled out.", "The remaining notes are on the crystal's structure and ground state.", "In r²SCAN, a gap as narrow as this crystal's is often half the real one, or less."], "on_the_method": {"known_error": "Twenty donors' levels were 0.13 eV from measured ones on average, but the eight deeper than 0.1 eV were 0.3 off and the worst 1.2."}}, "run_times": {"this_property": ["Our DFT code, r²SCAN single point (6 atoms, 64 k-points): 7 s on 4 vCPUs (Intel Xeon).", "Our DFT code, HSE06 single point with band energies, 6 runs (6 atoms, 108 k-points): from 31 s (bands at 4 k-points) to 97 s (bands at 6 k-points) on 16 vCPUs, summing to 6.1 min.", "Our DFT code, r²SCAN single point with band energies (6 atoms, 128 k-points, bands at 4 k-points): 9 s on 4 vCPUs (Intel Xeon).", "Our DFT code, r²SCAN DFPT permittivity and Born charges with their ground state (6 atoms, 75 k-points): 3.2 min on 4 vCPUs (Intel Xeon).", "Our DFT code, r²SCAN DFPT Γ-point phonons with their ground state (6 atoms, 75 k-points): 10 min on 4 vCPUs (Intel Xeon).", "pydefect, finite-size charge corrections, 10 runs: 2 s each on 4 vCPUs (AMD EPYC), summing to 20 s.", "Its runs, timed or not, include those on the perfect crystal, and the semilocal search for the defect's structures."]}}